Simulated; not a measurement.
{"formula": "CeO", "space_group": "Fm-3m", "property": "plasma frequency and Fermi velocity", "method": {"name": "r²SCAN+U (U = 1 eV on Ce)", "program": "The DFT code and BoltzTraP2 26.3.1", "known_error": "In our tests on 28 metals, its plasma frequencies missed the measured ones by 13% in the median and were mostly too high, most of all in the magnets Fe and FeSn, at 1.7 and 2.6 times the measured."}, "notes": ["BoltzTraP2 interpolated the bands from 153 irreducible k-points. The sums over the Fermi surface are at 300 K, without spin–orbit coupling, averaged over magnetic domains. The plasma frequency is Drude's, unscreened. All electrons are taken to have one mean free path λ, which isn't calculated. Correlations that make electrons heavier are left out.", "These figures depend on the U, and this method can leave a real Mott insulator metallic.", "These are the figures of the magnetic order that is given, and can change much with that order.", "Where Ce's 4f states lie at the Fermi level, their correlation can make the real velocity and plasma frequency far lower.", "The remaining notes are on the crystal's structure and ground state.", "r²SCAN+U can choose the wrong magnetic order, or give one to a crystal that really has none."], "caution": "The crystal's structure or ground state is in some doubt; see the notes after the results.", "structure": {"cell": {"a": 5.064}, "sites": [["Ce", "4a", 0, 0, 0], ["O", "4b", 0.5, 0.5, 0.5]], "relaxed_in": "r²SCAN+U (U = 1 eV on Ce)", "starting_structure": "a calculated one from the Materials Project"}, "values": {"plasma_frequency_eV": 5.22, "rms_fermi_velocity_1e5_m_per_s": 6.04, "resistivity_times_mean_free_path_1e-16_ohm_m2": 11.3}, "ground_state": {"method": "r²SCAN+U", "program": "dft", "energy_above_hull_meV_per_atom": 0, "magnetic_order": "antiferromagnetic"}, "notes_on_the_results": {"notes": ["The remaining notes are on the crystal's structure and ground state.", "The lowest calculated mixture of competing phases rests on the fitted energy of Ce, with which that metal's compounds are usually off by 0.1 eV for each of its atoms, and seldom by over 0.3. Alloys and other metal-rich compounds of Ce are left out in r²SCAN+U, and one of them might lower the mixture.", "The crystal comes out as a metal with its U, which suits insulators: a U favours moments, and an order of charges or orbitals that would open a gap can be missed."]}, "run_times": {"this_property": ["r²SCAN+U single point with band energies, 3 runs (8 atoms, 2,048 k-points, spin-polarised): from 27 s (bands at 66 k-points) to 35 s (bands at 320 k-points) on 16 vCPUs (AMD EPYC), summing to 92 s.", "BoltzTraP2, band interpolation and Boltzmann transport, 2 runs (8 atoms, 10 bands): 11 s (66 irreducible k-points) and 11 s (153 irreducible k-points) on 4 vCPUs (AMD EPYC).", "Together these used 26 vCPU-minutes."]}}